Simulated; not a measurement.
{"formula": "SrGeO3", "space_group": "C2/c", "property": "lattice thermal conductivity", "of": {"temperature_K": 600}, "method": {"name": "the phonons' Boltzmann equation with three-phonon, four-phonon and isotope scattering, and wave-like tunnelling between branches, on forces from r²SCAN", "program": "The DFT code, phono3py 4.13 and FourPhonon 1.3, with our own scripts for the force constants", "known_error": "In our test of r²SCAN near 300 K on 7 crystals with such strongly damped phonons, it was typically a factor of 1.4 from the measured value, and mostly too low."}, "notes": ["The crystal is taken as perfectly ordered, and any mixing of its elements on one kind of site, as in a solid solution, would usually lower the conductivity, and greatly if their masses differ widely.", "The conductivity is a mean over directions, for the perfect lattice as it is at 0 K, whether or not that survives to this temperature.", "The force constants were fitted to the forces in 70 randomly displaced supercells, with Born charges found by perturbation theory with r²SCAN.", "The strongest bonds set the cubic forces' share, which says little of a loosely held atom.", "The carriers' medians are weighted by the heat that each mode carries, and that of the free path needn't be the product of the other two. These medians follow whichever modes still carry the heat, so more scattering can raise them.", "Branches are counted from the lowest at each wavevector.", "The phonons' mesh has 350 wavevectors, and a listed mode's share of the heat is that of all its equivalent wavevectors together. The modes nearest Γ also stand for the longer waves that the mesh misses, so their shares, and those of the lowest frequencies, depend on the mesh. The four-phonon rates are sampled at random, so the lifetime and share of a mode that is scattered mostly that way can be far off.", "Tunnelling between branches is in the conductivity, and is left out of the shares of the heat and of the medians.", "An element's sites are numbered in the order in which the structure lists them.", "Wavevectors q are in the reciprocal axes of the conventional cell.", "The remaining notes are on the crystal's structure and ground state.", "A crystal with this formula and space group has been made, but this one began from another, predicted structure, and needn't have the same arrangement of atoms.", "The gap in r²SCAN is typically 20 to 30% too narrow, by our tests."], "caution": "Some of these results are doubtful; see the notes after them.", "structure": {"cell": {"a": 10.736, "b": 10.325, "c": 5.53, "beta": 100.53}, "sites": [["Sr", "4e", 0, 0.1006, 0.25], ["Sr", "4e", 0, 0.6793, 0.25], ["Ge", "8f", 0.2153, 0.4084, 0.2611], ["O", "8f", 0.122, 0.1009, 0.6764], ["O", "8f", 0.1314, 0.2732, 0.1574], ["O", "8f", 0.1552, 0.4699, 0.5265]], "relaxed_in": "r²SCAN", "starting_structure": "a calculated one from the Alexandria database"}, "values": {"conductivity_W_per_m_K": 1.3, "conductivity_by_axis_W_per_m_K": {"a": 1.2, "b": 1.1, "c": 1.6}, "principal_conductivities_W_per_m_K": [1.1, 1.2, 1.7], "isotopically_pure_conductivity_W_per_m_K": 1.3, "conductivity_in_100_nm_grains_W_per_m_K": 1.3, "conductivity_by_axis_within_one_100_nm_grain_W_per_m_K": {"a": 1.1, "b": 1.0, "c": 1.6}, "frequency_below_which_heat_is_carried_in_100_nm_grains_cm-1": {"50%": 69, "90%": 427}, "percent_of_heat_by_the_lowest_three_branches_in_100_nm_grains": 44, "lattice_thermal_diffusivity_mm2_per_s": 0.52, "isochoric_heat_capacity_MJ_per_m3_K": 2.54, "heat_carriers": {"median_free_path_nm": 2.0, "median_speed_km_per_s": 2.4, "median_lifetime_ps": 0.88, "percent_of_heat_capacity_that_carries_half_the_heat": 1.8}, "frequency_below_which_heat_is_carried_cm-1": {"50%": 60, "90%": 408}, "percent_of_heat_by_frequency_cm-1": {"0 to 100": 62, "100 to 200": 14, "200 to 300": 6, "300 to 400": 7, "400 to 500": 2, "500 to 600": 0, "600 to 700": 2, "700 to 800": 4, "over 800": 3}, "percent_of_heat_by_branch": {"1": 19, "2": 18, "3": 11, "4": 7, "5": 2, "6": 1, "7 to 60": 41}, "modes_that_carry_the_most_heat": [{"branch": 3, "at": "q = (0, 1/5, 0)", "equivalent_wavevectors": 2, "frequency_cm-1": 30, "speed_km_per_s": 4.5, "lifetime_ps": 8.4, "percent_of_heat": 3.0}, {"branch": 1, "at": "q = (1/5, 1/5, 0)", "equivalent_wavevectors": 4, "frequency_cm-1": 22, "speed_km_per_s": 2.5, "lifetime_ps": 15, "percent_of_heat": 3.0}, {"branch": 3, "at": "q = (1/5, 0, 0)", "equivalent_wavevectors": 2, "frequency_cm-1": 36, "speed_km_per_s": 5.5, "lifetime_ps": 5.3, "percent_of_heat": 2.7}, {"branch": 1, "at": "q = (1/5, 0, 0)", "equivalent_wavevectors": 2, "frequency_cm-1": 19, "speed_km_per_s": 3.5, "lifetime_ps": 13, "percent_of_heat": 2.6}, {"branch": 2, "at": "q = (1/5, 1/5, 0)", "equivalent_wavevectors": 4, "frequency_cm-1": 28, "speed_km_per_s": 3.2, "lifetime_ps": 6.2, "percent_of_heat": 2.0}, {"branch": 1, "at": "q = (0, 1/5, 0)", "equivalent_wavevectors": 2, "frequency_cm-1": 18, "speed_km_per_s": 2.9, "lifetime_ps": 13, "percent_of_heat": 1.8}, {"branch": 2, "at": "q = (0, 1/5, 0)", "equivalent_wavevectors": 2, "frequency_cm-1": 22, "speed_km_per_s": 3.2, "lifetime_ps": 9.7, "percent_of_heat": 1.8}, {"branch": 4, "at": "q = (0, 0, 1/7)", "equivalent_wavevectors": 2, "frequency_cm-1": 50, "speed_km_per_s": 5.5, "lifetime_ps": 2.3, "percent_of_heat": 1.7}], "heat_capacity_weighted_anharmonic_linewidth_percent_of_frequency": 7.9, "cubic_forces_at_classical_thermal_displacements_percent_of_harmonic": 23, "four_phonon_percent_of_heat_carrying_phonons_scattering": 21, "tunnelling_percent_of_conductivity": 43}, "ground_state": {"method": "r²SCAN", "program": "dft", "energy_above_hull_meV_per_atom": 49, "magnetic_order": "none"}, "notes_on_the_results": {"notes": ["The direction of the lowest principal value lies along b.", "The conductivity would be 19% higher without four-phonon scattering, and 3% lower in the relaxation-time approximation.", "Our own correction for the longest sound waves, which phono3py's mesh samples poorly, gives 7% of the conductivity.", "The grains' walls are taken to scatter every phonon. The conductivity in grains includes 0.56 W/(m K) of tunnelling, which was calculated again with the walls' scattering added to the modes' widths. The values by axis within one grain include tunnelling.", "Tunnelling isn't calculated again for the mean values without four-phonon scattering and with one isotope of each element, but is held at 0.56 W/(m K).", "By the fitted force constants, the lowest optical mode at Γ is 37 cm⁻¹, with 42% of its kinetic energy on Sr (35% on Sr1), 40% on Ge and 17% on O; and the lowest mode of the waves that double the cell, at q = (0, 0, 1/2), is 30 cm⁻¹, with 60% of its kinetic energy on Sr (45% on Sr1 and 15% on Sr2), 21% on O and 20% on Ge. Under 40 cm⁻¹ the fit can be off by tens of cm⁻¹, and can hide a weak instability. A mode can be low because its atoms are heavy, so these shares needn't show which atom is held most loosely.", "At 600 K its phonons are strongly damped. Heat then also shifts their frequencies, which is left out, and can change the value by a third or more.", "A separate calculation of its harmonic spectrum, by frozen waves, found no imaginary mode at its own wavevectors.", "The remaining notes are on the crystal's structure and ground state.", "The crystal lies 49 meV per atom above another structure of this formula, a measured one (COD 1530475) in space group P-1."]}, "run_times": {"this_property": ["Drawing of randomly displaced supercells: 2 s on 4 vCPUs (Intel Xeon).", "r²SCAN single point, 62 runs: from 8 s (60 atoms, 6 k-points) to 26 s (100 atoms, 2×2×2 k-mesh) on 16 vCPUs (AMD EPYC), summing to 13 min.", "r²SCAN single point, 12 runs: from 21 s to 25 s (both of those: 60 atoms, 4 k-points) on 4 vCPUs (AMD EPYC), summing to 4.7 min.", "r²SCAN DFPT permittivity and Born charges with their ground state (20 atoms, 30 k-points, further k-points of its own for the field's response): 23 s on 16 vCPUs (AMD EPYC).", "phono3py and FourPhonon, phonon Boltzmann transport with three-phonon scattering and randomly sampled four-phonon processes, after a fit of force constants to given forces (20 atoms, 350 three-phonon q-points): 6.5 min on 16 vCPUs (AMD EPYC).", "Together these used 5.7 vCPU-hours."]}}